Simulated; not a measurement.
{"formula": "Ca2Pt3InGa4", "space_group": "P-4m2", "property": "plasma frequency and Fermi velocity", "method": {"name": "r²SCAN", "program": "The DFT code and BoltzTraP2 26.3.1", "known_error": "In our tests on 28 metals, its plasma frequencies missed the measured ones by 13% in the median and were mostly too high, most of all in the magnets Fe and FeSn, at 1.7 and 2.6 times the measured."}, "notes": ["BoltzTraP2 interpolated the bands from 693 irreducible k-points. The sums over the Fermi surface are at 300 K, without spin–orbit coupling. The plasma frequency is Drude's, unscreened. All electrons are taken to have one mean free path λ, which isn't calculated. Correlations that make electrons heavier are left out."], "values": {"plasma_frequency_eV": 5.18, "rms_fermi_velocity_1e5_m_per_s": 6.78, "resistivity_times_mean_free_path_1e-16_ohm_m2": 12.6, "lowest_plasma_frequency_eV": 3.33, "highest_plasma_frequency_eV": 5.9, "resistivity_times_mean_free_path_along_best_axis_1e-16_ohm_m2": 9.78, "resistivity_times_mean_free_path_along_worst_axis_1e-16_ohm_m2": 30.6}, "structure": {"cell": {"a": 4.231, "c": 10.932}, "sites": [["Ca", "2g", 0, 0.5, 0.2589], ["Pt", "1a", 0, 0, 0], ["Pt", "2g", 0, 0.5, 0.6269], ["In", "1b", 0.5, 0.5, 0], ["Ga", "1c", 0.5, 0.5, 0.5], ["Ga", "1d", 0, 0, 0.5], ["Ga", "2g", 0, 0.5, 0.8518]], "relaxed_in": "r²SCAN", "starting_structure": "a calculated one from the Alexandria database"}, "ground_state": {"method": "r²SCAN", "program": "dft", "energy_above_hull_meV_per_atom": 51, "magnetic_order": "none"}, "notes_on_the_results": {"notes": ["The plasma frequency is 5.90 eV in the ab plane and 3.33 along c, with a root mean square of 5.18. On their own k-mesh, these sums have 0.44 states per eV and atom at the Fermi level.", "The resistivity times λ is 9.78 × 10⁻¹⁶ Ω m² in the ab plane and 30.6 along c, with a harmonic mean of 12.6."]}, "run_times": {"this_property": ["r²SCAN single point with band energies (10 atoms, 256 k-points, bands at 50 k-points): 25 s on 4 vCPUs (AMD EPYC).", "r²SCAN single point with band energies, 6 runs (10 atoms, 256 k-points): from 16 s (bands at 112 k-points) to 33 s (bands at 320 k-points) on 16 vCPUs (AMD EPYC), summing to 2.7 min.", "BoltzTraP2, band interpolation and Boltzmann transport, 4 runs (10 atoms, 7 bands): from 4 s (50 irreducible k-points) to 9 s (693 irreducible k-points) on 4 vCPUs (Intel Xeon), summing to 26 s.", "Together these used 46 vCPU-minutes."]}}